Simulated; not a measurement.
{"material": "monolayer PdS₂ on PdBi₂", "family": "contacts to monolayer semiconductors", "design": {"channel": "PdS2", "contact": "PdBi2", "face": null}, "system": "monolayer PdS₂ on PdBi₂", "channel": "PdS₂", "contact": "PdBi₂", "contact_structure": "β", "contact_face": "(001)", "method": "One unstrained sheet on a slab of the contact, relaxed in r²SCAN+rVV10 by our DFT code, with 0.1 eV of Gaussian smearing, from a structure that the learned potential PET-MAD had chosen and relaxed. The free sheet's HSE06 band edges, with spin–orbit shifts from r²SCAN in VASP, are placed by the electrostatic potential at the sheet's innermost atoms. The values are the cells' weighted mean.", "check_against_measurements": {"summary": "Against published spectra of 18 monolayers on clean conductors (such as those of Bruix et al.), hole barriers were 0.20 eV off (root mean square, and 0.64 at worst), and the change from one channel to another 0.13 eV off, while three monolayer transistors' electron barriers (Xing et al. and Liu et al.) were 0.16 to 0.63 eV under the calculated ones. The change from one contact to another is much less sure: in those spectra it was 0.23 eV off, no better than predicting no change (0.20), and in devices, mostly of thicker flakes that were calculated as one sheet, it was 0.34 eV off against 0.42, a gain that rests on one laboratory's series, with only 5 of 14 large calculated changes measured at half their size or more. One more measured contact gave no result, as its relaxation didn't settle. A later comparison, with one spectrum each of MoSSe, WSSe, PtTe₂, phosphorene, arsenene and PbI₂ (such as that of Sakano et al.), was worse: their hole barriers were 0.38 eV off (0.73 for phosphorene), and a change of channel 0.41 eV, against 0.73 for predicting none. Beyond those, only the dichalcogenides of Mo and W, PtSe₂, InSe and GaSe were compared. The other properties, the metallic compounds and most of the other contacts weren't.", "properties": {"electron barrier": {"bar": "missed, with an error of 0.23 eV in a change of contact in spectra, against 0.20 for predicting no change, though it met the bar in devices and, over all the spectra, for a change of channel", "least_change_taken_as_resolved": "0.45 eV"}, "hole barrier": {"bar": "missed, with an error of 0.23 eV in a change of contact in spectra, against 0.20 for predicting no change, though it met the bar in devices and, over all the spectra, for a change of channel", "least_change_taken_as_resolved": "0.45 eV"}}, "failed": {"a barrier's change between two contacts, against spectra": "an error in a change of 0.23 eV, against a bar of 0.40 and 0.20 for predicting no change, though it beat that against devices"}}, "limits": "This is an ideal, clean and static contact to an undoped sheet, unlike a metal that is evaporated straight onto one. The free sheet's edges are moved rigidly, which leaves out the contact's screening of the gap and the mixing of their states. Barriers read from transistors can be far lower. Only pure Fe, Co and Ni have spin, and no charge density wave is looked for, though a contact's free top layer can relax into one. The sheet can shift one thin slab's work function by up to about 0.3 eV.", "definitions": "The electron barrier is the sheet's conduction edge less the Fermi level, and the hole barrier the Fermi level less its valence edge. The spacing is between the two facing planes of atoms. The work of separation parts the two without letting either relax.", "free_sheet": {"structure": "pentagonal", "lattice_A": [5.407, 5.526], "ionisation_energy_eV": 6.224, "electron_affinity_eV": 3.987}, "values": {"electron_barrier_eV": 0.415, "hole_barrier_eV": 1.822, "work_function_of_slab_underside_eV": 3.811, "vacuum_level_change_on_adding_sheet_eV": 0.595, "rigid_work_of_separation_J_per_m2": 0.393, "spacing_between_outer_planes_A": 3.101}, "cells": [{"contact_thickness": "2 layers", "contact_strains": [0.0182, -0.0038], "area_A2": 149.4, "weight": 1, "values": {"electron_barrier_eV": 0.415, "hole_barrier_eV": 1.822, "work_function_of_slab_underside_eV": 3.811, "vacuum_level_change_on_adding_sheet_eV": 0.595, "rigid_work_of_separation_J_per_m2": 0.393, "spacing_between_outer_planes_A": 3.101}, "largest_force_eV_per_A": 0.021, "structure_from_learned_potential": {"cell_A": [[-10.814, 5.526, 0.0], [-5.407, -11.052, 0.0], [0.0, 0.0, 28.482]], "symbols": ["S", "S", "Pd", "Pd", "S", "S", "S", "S", "Pd", "Pd", "S", "S", "S", "S", "Pd", "Pd", "S", "S", "S", "S", "Pd", "Pd", "S", "S", "S", "S", "Pd", "Pd", "S", "S", "Bi", "Bi", "Bi", "Bi", "Bi", "Bi", "Bi", "Bi", "Bi", "Bi", "Bi", "Bi", "Bi", "Pd", "Pd", "Pd", "Pd", "Pd", "Pd", "Pd", "Pd", "Pd", "Pd", "Pd", "Pd", "Pd", "Bi", "Bi", "Bi", "Bi", "Bi", "Bi", "Bi", "Bi", "Bi", "Bi", "Bi", "Bi", "Bi", "Bi", "Bi", "Bi", "Bi", "Bi", "Bi", "Bi", "Bi", "Bi", "Bi", "Bi", "Bi", "Bi", "Pd", "Pd", "Pd", "Pd", "Pd", "Pd", "Pd", "Pd", "Pd", "Pd", "Pd", "Pd", "Pd", "Bi", "Bi", "Bi", "Bi", "Bi", "Bi", "Bi", "Bi", "Bi", "Bi", "Bi", "Bi", "Bi"], "positions_A": [[-19.763, -6.34, 21.482], [-18.191, -3.568, 21.471], [-17.639, -5.714, 20.775], [-14.929, -2.947, 20.812], [-17.08, -2.342, 20.203], [-15.485, -5.094, 20.176], [-19.789, -0.799, 21.443], [-18.22, 1.964, 21.451], [-17.646, -0.184, 20.802], [-14.923, 2.574, 20.805], [-17.081, 3.18, 20.211], [-15.497, 0.428, 20.184], [-14.386, -6.356, 21.408], [-12.783, -3.568, 21.448], [-12.239, -5.727, 20.783], [-9.538, -2.956, 20.754], [-11.698, -2.37, 20.129], [-10.089, -5.121, 20.159], [-14.361, -0.791, 21.434], [-12.756, 1.966, 21.364], [-12.235, -0.193, 20.702], [-9.537, 2.567, 20.663], [-11.695, 3.196, 20.062], [-10.085, 0.395, 20.048], [-9.004, -0.79, 21.375], [-7.417, 1.957, 21.4], [-6.839, -0.192, 20.776], [-4.114, 2.566, 20.815], [-6.258, 3.166, 20.169], [-4.666, 0.4, 20.22], [-4.134, -6.417, 17.134], [-7.067, -8.072, 16.935], [-0.043, 0.036, 17.006], [-2.977, -1.798, 17.139], [-5.825, -3.367, 17.055], [-8.718, -5.093, 16.966], [-11.682, -6.784, 17.05], [-4.543, 1.278, 17.06], [-7.46, -0.291, 17.226], [-10.35, -2.137, 17.037], [-13.301, -3.805, 17.172], [-9.152, 2.654, 17.138], [-12.06, 0.769, 17.127], [-3.507, -4.157, 15.407], [-6.299, -5.7, 15.345], [-4.649, -8.703, 15.349], [-2.376, 0.424, 15.335], [-5.251, -0.993, 15.428], [-8.013, -2.538, 15.408], [-11.112, -4.48, 15.371], [-9.473, -7.46, 15.3], [-6.843, 1.909, 15.41], [-9.69, 0.284, 15.462], [-12.706, -1.572, 15.396], [-13.923, -6.008, 15.376], [-11.518, 3.119, 15.441], [-4.116, -6.382, 13.59], [-7.063, -8.078, 13.679], [-0.034, 0.026, 13.651], [-2.951, -1.815, 13.646], [-5.817, -3.351, 13.665], [-8.714, -5.077, 13.698], [-11.694, -6.794, 13.602], [-4.575, 1.255, 13.614], [-7.481, -0.323, 13.619], [-10.355, -2.13, 13.686], [-13.292, -3.802, 13.561], [-9.169, 2.631, 13.713], [-12.018, 0.779, 13.68], [-4.783, -8.714, 10.442], [-2.288, 0.638, 10.442], [-11.438, 3.188, 10.442], [-3.535, -4.038, 10.442], [-6.447, -5.739, 10.442], [-9.358, -7.439, 10.442], [-6.863, 1.913, 10.442], [-5.199, -1.063, 10.442], [-8.11, -2.763, 10.442], [-11.022, -4.463, 10.442], [-13.933, -6.164, 10.442], [-9.774, 0.212, 10.442], [-12.686, -1.488, 10.442], [-4.159, -6.376, 8.709], [-7.071, -8.077, 8.709], [0.0, 0.0, 8.709], [-2.912, -1.7, 8.709], [-5.823, -3.401, 8.709], [-8.734, -5.101, 8.709], [-11.646, -6.801, 8.709], [-4.575, 1.275, 8.709], [-7.487, -0.425, 8.709], [-10.398, -2.125, 8.709], [-13.31, -3.826, 8.709], [-9.15, 2.55, 8.709], [-12.062, 0.85, 8.709], [-4.783, -8.714, 7.0], [-2.288, 0.638, 7.0], [-11.438, 3.188, 7.0], [-3.535, -4.038, 7.0], [-6.447, -5.739, 7.0], [-9.358, -7.439, 7.0], [-6.863, 1.913, 7.0], [-5.199, -1.063, 7.0], [-8.11, -2.763, 7.0], [-11.022, -4.463, 7.0], [-13.933, -6.164, 7.0], [-9.774, 0.212, 7.0], [-12.686, -1.488, 7.0]]}, "structure_after_dft": {"cell_A": [[-10.814, 5.526, 0.0], [-5.407, -11.052, 0.0], [0.0, 0.0, 28.482]], "symbols": ["S", "S", "Pd", "Pd", "S", "S", "S", "S", "Pd", "Pd", "S", "S", "S", "S", "Pd", "Pd", "S", "S", "S", "S", "Pd", "Pd", "S", "S", "S", "S", "Pd", "Pd", "S", "S", "Bi", "Bi", "Bi", "Bi", "Bi", "Bi", "Bi", "Bi", "Bi", "Bi", "Bi", "Bi", "Bi", "Pd", "Pd", "Pd", "Pd", "Pd", "Pd", "Pd", "Pd", "Pd", "Pd", "Pd", "Pd", "Pd", "Bi", "Bi", "Bi", "Bi", "Bi", "Bi", "Bi", "Bi", "Bi", "Bi", "Bi", "Bi", "Bi", "Bi", "Bi", "Bi", "Bi", "Bi", "Bi", "Bi", "Bi", "Bi", "Bi", "Bi", "Bi", "Bi", "Pd", "Pd", "Pd", "Pd", "Pd", "Pd", "Pd", "Pd", "Pd", "Pd", "Pd", "Pd", "Pd", "Bi", "Bi", "Bi", "Bi", "Bi", "Bi", "Bi", "Bi", "Bi", "Bi", "Bi", "Bi", "Bi"], "positions_A": [[-19.749, -6.334, 21.437], [-18.176, -3.563, 21.449], [-17.623, -5.699, 20.73], [-14.904, -2.928, 20.764], [-17.065, -2.332, 20.168], [-15.455, -5.083, 20.146], [-19.78, -0.79, 21.412], [-18.204, 1.974, 21.424], [-17.639, -0.167, 20.75], [-14.909, 2.593, 20.728], [-17.082, 3.198, 20.152], [-15.484, 0.442, 20.106], [-14.373, -6.341, 21.42], [-12.765, -3.554, 21.436], [-12.236, -5.71, 20.756], [-9.522, -2.945, 20.706], [-11.688, -2.36, 20.076], [-10.083, -5.111, 20.111], [-14.34, -0.769, 21.38], [-12.743, 1.975, 21.331], [-12.218, -0.171, 20.634], [-9.51, 2.584, 20.653], [-11.668, 3.21, 20.021], [-10.044, 0.412, 19.998], [-8.993, -0.787, 21.366], [-7.397, 1.961, 21.435], [-6.832, -0.176, 20.755], [-4.101, 2.58, 20.77], [-6.265, 3.17, 20.153], [-4.654, 0.416, 20.162], [-4.123, -6.449, 17.016], [-7.086, -8.089, 16.913], [-0.06, -0.03, 16.964], [-2.949, -1.757, 17.042], [-5.8, -3.4, 16.982], [-8.665, -5.084, 16.963], [-11.669, -6.738, 16.984], [-4.588, 1.323, 16.958], [-7.468, -0.317, 17.06], [-10.309, -2.089, 17.011], [-13.293, -3.831, 17.068], [-9.179, 2.621, 17.084], [-12.078, 0.792, 17.071], [-3.514, -4.114, 15.278], [-6.368, -5.729, 15.224], [-4.705, -8.763, 15.243], [-2.371, 0.557, 15.224], [-5.211, -1.037, 15.281], [-8.028, -2.674, 15.268], [-11.028, -4.411, 15.281], [-9.404, -7.39, 15.207], [-6.918, 2.002, 15.268], [-9.75, 0.284, 15.305], [-12.656, -1.559, 15.289], [-13.94, -6.108, 15.266], [-11.492, 3.112, 15.288], [-4.121, -6.42, 13.531], [-7.066, -8.1, 13.553], [-0.039, -0.025, 13.548], [-2.935, -1.754, 13.542], [-5.794, -3.39, 13.534], [-8.703, -5.056, 13.554], [-11.668, -6.751, 13.52], [-4.608, 1.303, 13.526], [-7.483, -0.349, 13.551], [-10.34, -2.095, 13.56], [-13.278, -3.828, 13.51], [-9.192, 2.593, 13.545], [-12.044, 0.803, 13.552], [-4.783, -8.714, 10.59], [-2.288, 0.638, 10.59], [-11.438, 3.188, 10.59], [-3.535, -4.038, 10.59], [-6.447, -5.739, 10.59], [-9.358, -7.439, 10.59], [-6.863, 1.913, 10.59], [-5.199, -1.063, 10.59], [-8.11, -2.763, 10.59], [-11.022, -4.463, 10.59], [-13.933, -6.164, 10.59], [-9.774, 0.212, 10.59], [-12.686, -1.488, 10.59], [-4.159, -6.376, 8.858], [-7.071, -8.077, 8.858], [0.0, 0.0, 8.858], [-2.912, -1.7, 8.858], [-5.823, -3.401, 8.858], [-8.734, -5.101, 8.858], [-11.646, -6.801, 8.858], [-4.575, 1.275, 8.858], [-7.487, -0.425, 8.858], [-10.398, -2.125, 8.858], [-13.31, -3.826, 8.858], [-9.15, 2.55, 8.858], [-12.062, 0.85, 8.858], [-4.783, -8.714, 7.12], [-2.288, 0.638, 7.12], [-11.438, 3.188, 7.12], [-3.535, -4.038, 7.12], [-6.447, -5.739, 7.12], [-9.358, -7.439, 7.12], [-6.863, 1.913, 7.12], [-5.199, -1.063, 7.12], [-8.11, -2.763, 7.12], [-11.022, -4.463, 7.12], [-13.933, -6.164, 7.12], [-9.774, 0.212, 7.12], [-12.686, -1.488, 7.12]]}}], "notes_on_the_results": {"notes": ["the contact's top layer has distorted, by up to 0.13 Å, as in a charge density wave that fits this cell or by the sheet's pull, while the slab's bottom was held flat, so the barriers and the step in the vacuum level include any change that this makes in the contact", "in the slab's own method the sheet's conduction edge lies at +0.07 eV from the Fermi level, so with 0.1 eV of smearing electrons enter that band and hold the Fermi level there; the electron barrier uses HSE06's edge with its spin–orbit shift, which lies at +0.34 eV from that one"]}, "run_times": ["starting structure from the learned potential PET-MAD (108 atoms): 78 s on 16 vCPUs (AMD EPYC).", "r²SCAN+rVV10 relaxation in our DFT code (108 atoms): 1,013 s on 60 vCPUs (Intel Xeon).", "r²SCAN+rVV10 single point in our DFT code (108 atoms): 176 s on 60 vCPUs (AMD EPYC).", "r²SCAN+rVV10 single points on the whole and its two parts in our DFT code (108 atoms): 220 s on 60 vCPUs (Intel Xeon)."]}